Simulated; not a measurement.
{"formula": "Mg7PdIn2", "space_group": "C2/c", "property": "Bader charges", "method": {"name": "r²SCAN, with Bader's analysis of the density", "program": "our DFT code", "known_error": "In our tests on over 100 crystals, our DFT code's and VASP's mean charges of an element differed by 0.01 e in the median, and by about 0.3 e at most, in perchlorates, where our DFT code's match a calculation with all the electrons."}, "notes": ["Sites are numbered by element in the order of the structure's list, and are given only where an element's atoms differ by 0.05 e or more.", "A Bader charge is not an oxidation state: in a salt it's usually smaller, and in an alloy it also counts how the atoms share the space.", "Our own script averages the atoms' charges, and gives any maximum of the density on a bond between two like atoms of a non-metal or metalloid to those atoms.", "Electrons between the atoms, as in an electride, count as an atom's unless the density has a maximum there."], "values": {"mean_charges_e": {"Mg": 1.33, "Pd": -4.46, "In": -2.43}, "charges_of_unlike_sites_e": {"Mg1": 1.41, "Mg2": 1.41, "Mg3": 1.35, "Mg4": 1.2}, "mean_basin_volumes_Å3": {"Mg": 9.2, "Pd": 54.7, "In": 48.7}}, "structure": {"cell": {"a": 14.125, "b": 8.415, "c": 9.434, "beta": 129.41}, "sites": [["Mg", "4e", 0, 0.1678, 0.25], ["Mg", "8f", 0.1003, 0.3738, 0.1064], ["Mg", "8f", 0.1294, 0.243, 0.7901], ["Mg", "8f", 0.2191, 0.4041, 0.5308], ["Pd", "4e", 0, 0.5024, 0.25], ["In", "8f", 0.1363, 0.0285, 0.0801]], "relaxed_in": "r²SCAN", "starting_structure": "a calculated one from the Alexandria database"}, "ground_state": {"method": "r²SCAN", "program": "our DFT code", "energy_above_hull_meV_per_atom": 26, "magnetic_order": "none"}, "run_times": {"this_property": ["Our DFT code, r²SCAN single point with Bader charges (20 atoms, 6×6×6 k-mesh): 23 s on 16 vCPUs (Intel Xeon)."]}}